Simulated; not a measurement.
{"film": "amorphous In–Ga–Zn oxide (In:Ga:Zn = 3:1:2)", "defect": "one added H", "method": "Plane-wave PAW DFT in VASP 6.6.1, with the potentials In_d, Ga_d_GW, Zn, O and H, at 450 eV, in a periodic amorphous cell of about 72 metal atoms, made self-consistent at the one k-point (¼, ¼, ¼). Each run begins with a rough one in PBEsol, which in a charged cell gives a BRMIX warning, as it starts from neutral atoms. Every run is a single point at a structure that r²SCAN relaxed in our DFT code, in a cell that a learned potential had quenched. A defect's structure is a minimum from a search about one site. It needn't be the lowest there, nor its charge the stable one. The cell has one defect for about 100 O, and a uniform background cancels any charge. Its O are matched to the perfect film's by the least movement, which also names any vacant site, and a distance from the defect is from the nearest of that site and its H. r²SCAN and LAK are meta-GGAs, and HSE06 is a screened hybrid. A quadrupole coupling, as NMR sees it, is C_Q = eQV_zz/h, where V_zz is the largest principal value in size of the electric field gradient at the nucleus, with the atoms at rest and no spin. η is that tensor's asymmetry, from 0 to 1, and near 1 the sign of C_Q means little. Q is 2.85783 for ²H, −25.58 for ¹⁷O, 772 for ¹¹⁵In, 107 for ⁷¹Ga and 122 for ⁶⁷Zn, in mb (Pyykkö, Mol. Phys. 116, 1328, 2018), the last good to 8%. The cores are frozen, so their polarisation is left out. The atoms described are any H, any hydroxyl's O, the nearest metal to any H on metal and, where electrons are trapped, the nearby metal or pair of metals whose spheres gain most s electrons in r²SCAN. Beside an H, those must also match the metals that hold the electrons in our DFT code. If that leaves no O or no metal, the most changed one is added, which is that within 4 Å whose 1s level the defect moves most, up or down. In, Ga and Zn count as bonded to O within 2.65, 2.35 and 2.5 Å, and to H within 2.45, 2.2 and 2.25, and H to O within 1.3.", "film's_making": "The film is modelled by 7 cubic, periodic and stoichiometric cells of 168 atoms, with no surface and no hydrogen of their own. A learned potential cooled each from a melt, at 10 K/ps from 1,900 to 700 K, at no pressure. 1 more of this film's cells was dropped for beginning to crystallise. r²SCAN relaxed the cells to zero pressure, though a cube keeps a shear stress of about 1 GPa, and aged them: it put a vacancy (neutral, and +2) or a proton at each O, or a hydride beside each metal atom, relaxed, undid that and relaxed again, and kept any form that was over 0.04 eV lower with no O–O or metal–metal bond. A wider search can still find lower ones. A sputtered or ALD film isn't made so, and its structure may differ.", "known_errors": "Against PySCF's r²SCAN with all electrons in 11 small molecules, the gradients at In, Ga and Zn were on average 10 to 12% too small with the usual potentials, and 2 to 4% with semicore ones, which free the next s and p shells. With either they were about 4% too small at O, and 3% too large at H. In four cells of amorphous InGaZnO₄, semicore potentials raised In's by 10%, Ga's by 9% and Zn's by 4%. No value here is corrected for that. In five defects' cells with the usual potentials, a cutoff of 600 eV or four k-points moved an element's in r²SCAN by under 1% on average. No larger cell was tried, and no second code has repeated a film.", "lab_check": "Against seven measured couplings of Zn, Ga and O in crystalline oxides and hydroxides, r²SCAN's median miss was 20%, which misses our bar of 15%, LAK's 20% and HSE06's 18%. r²SCAN's were 20 to 26% too small at three Ga, 43% at the one Zn, and up to 17% too large at three O. With semicore potentials, which we tried afterwards, its median miss was 18%. We found none at In or H, or in a film.", "series": "Quadrupole couplings: added H atoms in amorphous In–Ga–Zn oxide (In:Ga:Zn = 3:1:2)", "cell": {"name": "cell 3, site 82", "atoms_with_no_defect": "In36 Ga12 Zn24 O96", "side_Å": 13.04, "film's_density_g/cm³": 6.19}, "charge": "−1", "hydrogen_is": "a hydroxyl", "atoms_within_4_Å_of_the_defect_or_described_below,_by_their_numbers_in_this_cell,_xyz_in_Å": "H 168: 0.00 0.00 0.00; O 86: 0.42 -0.59 -0.65; O 85: 0.84 1.57 1.07; O 101: -1.46 -0.80 1.52; Zn 59: -0.55 -2.19 0.26; In 28: 2.03 1.07 -0.64; In 19: -0.54 -0.04 -2.63; O 82: -2.17 0.61 -1.55; In 33: -0.50 0.85 2.61; In 26: -2.98 0.14 0.28; O 159: 0.97 1.40 -2.50; O 76: -2.37 -2.43 -0.49; O 137: 0.57 -3.04 1.62; O 97: -2.65 1.74 1.62; O 124: 0.39 -3.45 -1.23; O 145: 3.33 -0.52 -1.49; In 30: 2.11 -2.33 -1.95; O 160: 3.07 -0.78 2.01; Zn 62: 1.67 -1.76 2.93; O 134: 0.95 -1.36 -3.50; In 22: 3.83 3.20 -1.07", "about_this_form": ["Its H is bonded as at charge +1, and metals nearby trap the two further electrons. Except in Ga-rich films with no In, such forms nearly always lie over their site's form at +1 in HSE06, even with the Fermi level at the conduction edge.", "The film doesn't go back once this defect is undone, so its changes include a lasting rearrangement."], "nuclei": [{"nucleus": "²H of atom 168", "is": "a hydroxyl's H", "neighbours_(and_how_many_O_each_metal_has)": "nearest O at 0.976 and 2.08 Å; its O has Zn at 2.08 Å (5 O), In at 2.27 Å (6 O), In at 2.31 Å (4 O)", "C_Q_MHz": {"r²SCAN": 0.268, "LAK": 0.267, "HSE06": 0.27}, "η": {"r²SCAN": 0.04, "LAK": 0.04, "HSE06": 0.04}}, {"nucleus": "¹⁷O of atom 86", "is": "a hydroxyl's O", "neighbours_(and_how_many_O_each_metal_has)": "Zn at 2.08 Å (5 O), In at 2.27 Å (6 O), In at 2.31 Å (4 O); H at 0.976 Å", "from_the_defect_Å": 0.98, "in_the_perfect_film": "Zn at 1.98 Å (5 O), In at 2.06 Å (5 O), In at 2.18 Å (6 O), In at 2.20 Å (6 O)", "moved_from_there_Å": 0.53, "in_the_perfect_film_in_r²SCAN": {"C_Q_MHz": 1.18, "η": 0.86}, "C_Q_MHz": {"r²SCAN": -5.91, "LAK": -6.21, "HSE06": -5.89}, "η": {"r²SCAN": 0.27, "LAK": 0.22, "HSE06": 0.28}}, {"nucleus": "¹¹⁵In of atom 28", "is": "a metal with a share of the trapped electrons", "neighbours": "O at 2.15, 2.16, 2.22 and 2.31 Å; nearest metal In at 2.82 Å", "from_the_defect_Å": 2.38, "in_the_perfect_film": "O at 2.06, 2.07, 2.07, 2.10 and 2.24 Å; nearest metal Zn at 2.98 Å", "moved_from_there_Å": 0.57, "s_electrons_gained_in_r²SCAN": 0.11, "in_the_perfect_film_in_r²SCAN": {"C_Q_MHz": 269, "η": 0.76}, "C_Q_MHz": {"r²SCAN": 220, "LAK": 225, "HSE06": 235}, "η": {"r²SCAN": 0.39, "LAK": 0.49, "HSE06": 0.43}}, {"nucleus": "¹¹⁵In of atom 22", "is": "a metal with a share of the trapped electrons", "neighbours": "O at 2.05, 2.14, 2.15 and 2.37 Å; nearest metal In at 2.82 Å", "from_the_defect_Å": 5.1, "in_the_perfect_film": "O at 2.06, 2.10, 2.10, 2.14 and 2.22 Å; nearest metal In at 3.10 Å", "moved_from_there_Å": 0.42, "s_electrons_gained_in_r²SCAN": 0.1, "in_the_perfect_film_in_r²SCAN": {"C_Q_MHz": 199, "η": 0.59}, "C_Q_MHz": {"r²SCAN": -345, "LAK": -357, "HSE06": -366}, "η": {"r²SCAN": 0.22, "LAK": 0.2, "HSE06": 0.22}}], "other_atoms_within_4_Å": {"columns": "the atom (and its neighbours), its distance from the defect in Å, C_Q in MHz in the perfect film in r²SCAN, the same here in r²SCAN, LAK and HSE06, and η here in r²SCAN", "rows": ["O 85 (In3) 2.08 4.14 5.58 5.01 5.89 0.17", "O 101 (In3Zn) 2.26 -1.21 1.13 1.15 1.17 0.84", "Zn 59 (5 O) 2.27 13.0 15.8 16.2 15.9 0.89", "In 19 (6 O) 2.69 -177 -155 -154 -162 0.92", "O 82 (In3) 2.73 4.84 5.08 4.54 5.46 0.47", "In 33 (6 O, was 5 O) 2.78 374 265 263 280 0.50", "In 26 (5 O) 3.00 210 223 222 234 0.93", "O 159 (In2Ga) 3.02 4.68 4.55 4.10 4.82 0.43", "O 76 (InGaZn, was In2GaZn) 3.43 3.51 3.38 3.16 3.54 0.35", "O 137 (InZn3) 3.49 -2.54 -2.23 -2.16 -2.38 0.75", "O 97 (In3Zn, was In2Zn) 3.56 2.90 1.70 -1.51 1.91 0.95", "O 124 (In3Zn) 3.68 2.50 -2.71 -2.56 -2.89 0.80", "O 145 (In3Zn) 3.68 3.82 3.95 3.76 4.19 0.03", "In 30 (5 O, was 6 O) 3.69 203 151 147 156 0.36", "O 160 (GaZn2) 3.75 -4.44 -4.81 -4.62 -4.98 0.53", "Zn 62 (4 O) 3.80 19.2 23.0 23.5 23.4 0.85", "O 134 (In3Zn) 3.88 -1.59 -2.09 -1.97 -2.17 0.28"]}, "run_times": ["r²SCAN ground state, with core levels and field gradients, in VASP, 2 runs (168 to 169 atoms): 530 to 805 s each on 16 vCPUs (AMD EPYC, Intel Xeon).", "LAK ground state, with core levels and field gradients, in VASP (169 atoms): 942 s on 16 vCPUs (AMD EPYC).", "HSE06 ground state, with core levels and field gradients, in VASP (169 atoms): 2,447 s on 16 vCPUs (AMD EPYC)."]}